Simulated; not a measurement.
{"formula": "SeF", "space_group": "P1", "property": "electric field gradients and quadrupole couplings", "method": {"name": "r²SCAN+rVV10", "program": "dft", "known_error": "In our tests on 74 crystals, 83 quadrupole couplings of various elements lay typically 10% from the measured ones, and within 25% four times in five, though small ones can be far off."}, "notes": ["The gradients are for atoms at rest. Vzz is the tensor's principal value of largest size. A site's number counts its element's sites in the structure's order.", "The remaining notes are on the crystal's structure and ground state.", "The gap of a halide in r²SCAN+rVV10 is typically 25 to 35% too narrow, by our tests."], "structure": {"cell": {"a": 4.844, "b": 5.75, "c": 5.786, "alpha": 74.22, "beta": 86.77, "gamma": 73.21}, "sites": [["Se", "1a", 0, 0, 0], ["Se", "1a", 0.0685, 0.4179, 0.7613], ["Se", "1a", 0.4053, 0.3695, 0.4462], ["Se", "1a", 0.6375, 0.6387, 0.509], ["F", "1a", 0.1156, 0.1047, 0.2473], ["F", "1a", 0.3809, 0.8671, 0.9501], ["F", "1a", 0.6311, 0.2337, 0.015], ["F", "1a", 0.92, 0.9617, 0.7045]], "relaxed_in": "r²SCAN+rVV10", "starting_structure": "a calculated one from the Alexandria database"}, "values": {"sites": {"Se1": {"Vzz_1e21_V_per_m2": -36.6, "asymmetry": 0.01}, "Se2": {"Vzz_1e21_V_per_m2": -31.2, "asymmetry": 0.06}, "Se3": {"Vzz_1e21_V_per_m2": -62.7, "asymmetry": 0.33}, "Se4": {"Vzz_1e21_V_per_m2": -64.0, "asymmetry": 0.44}, "F1": {"Vzz_1e21_V_per_m2": 16.6, "asymmetry": 0.13, "Vzz_axis": "towards a neighbouring Se"}, "F2": {"Vzz_1e21_V_per_m2": 18.0, "asymmetry": 0.11, "Vzz_axis": "towards a neighbouring Se"}, "F3": {"Vzz_1e21_V_per_m2": 15.1, "asymmetry": 0.08, "Vzz_axis": "towards a neighbouring Se"}, "F4": {"Vzz_1e21_V_per_m2": 16.5, "asymmetry": 0.06, "Vzz_axis": "towards a neighbouring Se"}}}, "ground_state": {"method": "r²SCAN+rVV10", "program": "dft", "energy_above_hull_meV_per_atom": 96, "magnetic_order": "none"}, "notes_on_the_results": {"notes": ["By Löwdin's projections, F1's p orbital along the axis of Vzz holds 1.67 electrons, and the two across it 1.94 each on average; F2's p orbital along the axis of Vzz holds 1.66 electrons, and the two across it 1.94 each on average; F4's p orbital along the axis of Vzz holds 1.68 electrons, and the two across it 1.94 each on average. These counts move charge from anions to cations, so they compare only between sites with like neighbours, and to about 0.03 electron. In our tests such counts followed large changes of a gradient, but not always those of about 10%.", "The remaining notes are on the crystal's structure and ground state.", "Another structure of this formula, one from Alexandria in space group P1 too but with its atoms arranged differently, lies 63 meV per atom below the crystal."]}, "run_times": {"this_property": ["r²SCAN+rVV10 single point with electric field gradients (8 atoms, 280 k-points): 17 s on 16 vCPUs (Intel Xeon).", "r²SCAN+rVV10 single point (8 atoms, 280 k-points): 27 s on 16 vCPUs (Intel Xeon).", "Together these used 12 vCPU-minutes."]}}